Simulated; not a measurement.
{"formula": "Bi4Cu3V2O14", "space_group": "P-1", "property": "band gap", "method": {"name": "HSE06, without phonons or spin–orbit coupling, but for the values that name the coupling", "program": "dft", "known_error": "In our tests on nine magnetic oxides of copper, HSE06's gap was always wider than the measured one, by 1.4 eV on average."}, "notes": ["Whether the gap is direct is judged in the zone of the magnetic cell, which is twice as large as the crystal's primitive cell and folds its bands.", "Excitations within a partly filled d shell can absorb light far below this gap.", "That is with the moments along c, and is only an estimate, since a magnet's band edges may be other states in the two methods.", "The remaining notes are on the crystal's structure and ground state.", "r²SCAN can choose the wrong magnetic order, or give one to a crystal that really has none."], "caution": "The crystal's structure or ground state is in some doubt; see the notes after the results.", "structure": {"cell": {"a": 5.308, "b": 8.069, "c": 7.974, "alpha": 105.24, "beta": 109.6, "gamma": 90.27}, "sites": [["Bi", "2i", 0.0936, 0.6988, 0.2054], ["Bi", "2i", 0.4122, 0.6389, 0.8457], ["Cu", "1a", 0, 0, 0], ["Cu", "2i", 0.4171, 0.0202, 0.7775], ["V", "2i", 0.1726, 0.2486, 0.4278], ["O", "2i", 0.1382, 0.8456, 0.6095], ["O", "2i", 0.1207, 0.4057, 0.3153], ["O", "2i", 0.2173, 0.1419, 0.9251], ["O", "2i", 0.2463, 0.4955, -0.0011], ["O", "2i", 0.2664, 0.8339, 0.0463], ["O", "2i", 0.3279, 0.3334, 0.6654], ["O", "2i", 0.3511, 0.0964, 0.3431]], "relaxed_in": "r²SCAN", "starting_structure": "a calculated one from the Alexandria database"}, "values": {"band_gap_eV": 3.53, "gap_type": "indirect", "least_direct_gap_eV": 3.63, "band_gap_with_spin_orbit_eV": 3.52, "sizes_of_the_largest_moments_within_atomic_spheres_μB": {"Cu": 0.73, "O": 0.13}}, "ground_state": {"method": "r²SCAN", "program": "dft", "energy_above_hull_meV_per_atom": 0, "band_gap_eV": 1.38, "band_gap_with_spin_orbit_eV": 1.37, "magnetic_order": "antiferromagnetic"}, "notes_on_the_results": {"notes": ["The gap with spin–orbit coupling is HSE06's, less the 0.01 eV that the coupling takes from the gap in r²SCAN on this structure.", "The remaining notes are on the crystal's structure and ground state.", "The crystal's relaxation moved far from the starting structure."]}, "run_times": {"this_property": ["HSE06 single point with band energies (46 atoms, 18 k-points, bands at 6 k-points, spin-polarised): 96 s on 32 vCPUs (AMD EPYC)."]}}